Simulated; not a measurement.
{"formula": "MgGeTe2", "space_group": "R-3m", "property": "point defect", "of": {"defect": "Ge vacancy"}, "method": {"name": "r²SCAN+rVV10 supercell at one k-point, searched from several starting structures in PBEsol, corrected for its size, and set against HSE06's band edges", "program": "VASP 6.6.1, with our DFT code for the band edges and the permittivity, and pydefect 0.10.1 for the correction"}, "notes": ["At a charge of 0 or above, the vacancy's holes can bond the anions around it in many ways. So further starting structures brought those anions together, or moved one towards the empty site. The most promising new structures, if any, were also relaxed in r²SCAN+rVV10, and count where it finds them clearly lower. A still lower one isn't ruled out."], "caution": "Some of these results are doubtful; see the notes after them.", "structure": {"cell": {"a": 4.226, "c": 20.531}, "sites": [["Mg", "3a", 0, 0, 0], ["Ge", "3b", 0, 0, 0.5], ["Te", "6c", 0, 0, 0.2508]], "relaxed_in": "r²SCAN+rVV10", "starting_structure": "a calculated one from the Alexandria database"}, "values": {"host_band_gap_eV": 0.63, "stable_charges": [0, -1, -2], "further_charges_may_be_stable": true, "transition_levels": [{"charges": "0/-1", "above_valence_band_eV": 0.0, "below_conduction_band_eV": 0.63, "kind": "shallow acceptor"}, {"charges": "-1/-2", "above_valence_band_eV": 0.0, "below_conduction_band_eV": 0.62, "kind": "shallow acceptor"}], "formation_energy_with_fermi_level_at_valence_band_top_eV": {"0": -0.16, "-1": -0.15, "-2": -0.15}, "formation_energy_with_fermi_level_in_mid_gap_eV": -0.78, "growth_for_these_energies": {"favours_the_defect": "most", "chemical_potentials_from_elements_at_0_K_eV": {"Ge": -0.05}, "in_equilibrium_with": ["the phases into which the crystal would decompose, in its place", "solid GeTe from Alexandria", "solid MgTe from the Materials Project", "solid MgTe₂ from the Materials Project"]}, "opposite_growth": {"chemical_potentials_from_elements_at_0_K_eV": {"Ge": 0.0}, "in_equilibrium_with": ["the phases into which the crystal would decompose, in its place", "elemental Ge"], "adds_to_formation_energy_eV": 0.05}}, "ground_state": {"method": "r²SCAN+rVV10", "program": "our DFT code", "energy_above_hull_meV_per_atom": 80, "magnetic_order": "none"}, "notes_on_the_results": {"notes": ["Its formation energy is below zero at every Fermi level, so either the crystal takes up this defect in bulk, or a competing phase that would limit it isn't listed.", "Charges from +2 to −2 were calculated, in a supercell of 48 atoms whose images lie 11.1 Å apart. There, at one mean-value k-point, away from Γ, VASP relaxed twelve defect structures with PBEsol, and then, with r²SCAN+rVV10, the best at each charge that the defect held. A relaxation stops, often at its first step in the second functional, once it is predicted to gain under 4 meV more in the first or 8 meV in the second, and that gain is counted. One that runs out of steps may have up to 50 meV left. The size correction (after Kumagai and Oba) uses a static permittivity of 61 to over 200 by axis.", "Aligned by the mean electrostatic potential, HSE06's valence-band top lies 0.19 eV below r²SCAN+rVV10's, and its conduction-band bottom 0.02 eV above r²SCAN+rVV10's, whose gap is 0.42 eV with the supercell's settings. These values leave out spin–orbit coupling, which narrows the ground state's gap by 0.07 eV. Unless it is said below, a deep level stays put while those edges move, so its depth changes by that edge's shift.", "The level (0/−1) is shallow: no deeper state of its hole was found by a search that began in PBEsol, and a hydrogen-like model with a calculated band mass of 0.87 free-electron masses binds it by under 0.01 eV. The level (−1/−2) is shallow: no deeper state of its hole was found by a search that began in PBEsol, and a hydrogen-like model with a calculated band mass of 0.87 free-electron masses binds it by under 0.01 eV.", "At a charge of −2, its 6 nearest Te (at first 2.99 Å away) move about 0.05 Å outwards.", "These energies put the crystal 80 meV per atom above its competing phases of other formulas, so it is taken as level with them, which narrows the chemical potentials' range or fixes them.", "With the Fermi level at the conduction-band bottom, Mg on Ge's site and a distant vacancy of Mg together cost 0.6 eV less, so there this vacancy may turn into such a pair.", "With the Fermi level at the valence-band top, the formation energy is 1.54 eV at a charge of +2. By these runs that charge is never stable, and in a larger cell the defect may not keep it.", "No growth is in equilibrium with so unstable a crystal. Its own atoms' chemical potentials are on average 0.08 eV higher than those that are used, and one element's may be many times that, which would shift the formation energies, but not the levels.", "The remaining notes are on the crystal's structure and ground state.", "In r²SCAN+rVV10, a gap as narrow as this crystal's is often half the real one, or less."], "on_the_method": {"known_error": "This sort of defect wasn't checked systematically, but donors' levels deeper than 0.1 eV were 0.4 eV from measured ones on average, and anion vacancies' 0.6 eV; formation energies were 0.5 eV off for Schottky and Frenkel pairs, nearly all in halides, and a like calculation of neutral oxygen vacancies was 0.8 eV off."}}, "run_times": {"this_property": ["Our DFT code, r²SCAN single point, 2 runs (4 atoms): 5 s (108 k-points) and 5 s (392 k-points) on 4 vCPUs (AMD EPYC).", "Our DFT code, r²SCAN single point with band energies, 5 runs (4 atoms): from 5 s (242 k-points, bands at 19 k-points) to 9 s (242 k-points, bands at 150 k-points) on 4 vCPUs, summing to 33 s.", "Our DFT code, HSE06 single point with band energies (4 atoms, 196 k-points, bands at 7 k-points): 70 s on 16 vCPUs (Intel Xeon).", "Our DFT code, r²SCAN DFPT Γ-point phonons, permittivity and Born charges with their ground state (4 atoms, 196 k-points, 784-point k-mesh for the density and further k-points of its own for the field's response): 92 s on 4 vCPUs (Intel Xeon).", "Our DFT code, r²SCAN DFPT Γ-point phonons with their ground state (4 atoms, 500 k-points): 17 s on 16 vCPUs (Intel Xeon).", "pydefect, finite-size charge corrections, 7 runs: 2 to 3 s each on 4 vCPUs, summing to 17 s.", "Its runs, timed or not, include those on the perfect crystal, and any on an element, but not those behind its hull of competing phases."]}}